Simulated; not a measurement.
{"formula": "C13H11AgClN3", "space_group": "P-1", "property": "electric field gradients and quadrupole couplings", "method": {"name": "r²SCAN+rVV10", "program": "dft", "known_error": "In our tests on 74 crystals, 83 quadrupole couplings of various elements lay typically 10% from the measured ones, and within 25% four times in five, though small ones can be far off."}, "notes": ["The gradients are for atoms at rest. Vzz is the tensor's principal value of largest size. A coupling is the size of eQVzz/h, for the isotope's tabulated quadrupole moment Q (Stone, IAEA, INDC(NDS)-0833, 2021). A site's number counts its element's sites in the structure's order.", "Our tests had no ²H, and no ¹⁴N in a molecule. Where water or a CH₃, NH₃ or NH₄ group turns, a measured coupling is an average, and can be far smaller.", "The remaining notes are on the crystal's structure and ground state.", "r²SCAN+rVV10 puts Cu's and Ag's filled d levels too high, so such a compound's gap is typically 0.6 to 1.1 eV too narrow, and can close."], "caution": "Some of these results are doubtful; see the notes after them.", "values": {"sites": {"Ag": {"Vzz_1e21_V_per_m2": -25.0, "asymmetry": 0.29}, "C1": {"Vzz_1e21_V_per_m2": -2.41, "asymmetry": 0.74}, "C2": {"Vzz_1e21_V_per_m2": -3.89, "asymmetry": 0.03}, "C3": {"Vzz_1e21_V_per_m2": 2.6, "asymmetry": 0.52}, "C4": {"Vzz_1e21_V_per_m2": 2.09, "asymmetry": 0.89}, "C5": {"Vzz_1e21_V_per_m2": -3.18, "asymmetry": 0.05}, "C6": {"Vzz_1e21_V_per_m2": 2.96, "asymmetry": 0.15}, "C7": {"Vzz_1e21_V_per_m2": 1.27, "asymmetry": 0.58}, "C8": {"Vzz_1e21_V_per_m2": 2.94, "asymmetry": 0.28}, "C9": {"Vzz_1e21_V_per_m2": 3.22, "asymmetry": 0.69}, "C10": {"Vzz_1e21_V_per_m2": 2.56, "asymmetry": 0.13}, "C11": {"Vzz_1e21_V_per_m2": 3.86, "asymmetry": 0.07}, "C12": {"Vzz_1e21_V_per_m2": -2.41, "asymmetry": 0.12}, "C13": {"Vzz_1e21_V_per_m2": 2.63, "asymmetry": 0.28}, "N1": {"Vzz_1e21_V_per_m2": -3.25, "asymmetry": 0.27, "isotope": "14N", "quadrupole_coupling_size_MHz": 1.61, "highest_NQR_line_MHz": 1.31}, "N2": {"Vzz_1e21_V_per_m2": -4.36, "asymmetry": 0.23, "isotope": "14N", "quadrupole_coupling_size_MHz": 2.15, "highest_NQR_line_MHz": 1.74}, "N3": {"Vzz_1e21_V_per_m2": -9.71, "asymmetry": 0.25, "isotope": "14N", "quadrupole_coupling_size_MHz": 4.8, "highest_NQR_line_MHz": 3.9}, "H1": {"Vzz_1e21_V_per_m2": 2.91, "asymmetry": 0.08, "isotope": "2H", "quadrupole_coupling_size_MHz": 0.201, "highest_NQR_line_MHz": 0.155}, "H2": {"Vzz_1e21_V_per_m2": 2.88, "asymmetry": 0.05, "isotope": "2H", "quadrupole_coupling_size_MHz": 0.199, "highest_NQR_line_MHz": 0.152}, "H3": {"Vzz_1e21_V_per_m2": 2.72, "asymmetry": 0.05, "isotope": "2H", "quadrupole_coupling_size_MHz": 0.188, "highest_NQR_line_MHz": 0.143}, "H4": {"Vzz_1e21_V_per_m2": 2.79, "asymmetry": 0.07, "isotope": "2H", "quadrupole_coupling_size_MHz": 0.193, "highest_NQR_line_MHz": 0.148}, "H5": {"Vzz_1e21_V_per_m2": 2.71, "asymmetry": 0.11, "isotope": "2H", "quadrupole_coupling_size_MHz": 0.188, "highest_NQR_line_MHz": 0.146}, "H6": {"Vzz_1e21_V_per_m2": 2.76, "asymmetry": 0.03, "isotope": "2H", "quadrupole_coupling_size_MHz": 0.191, "highest_NQR_line_MHz": 0.144}, "H7": {"Vzz_1e21_V_per_m2": 2.72, "asymmetry": 0.04, "isotope": "2H", "quadrupole_coupling_size_MHz": 0.188, "highest_NQR_line_MHz": 0.143}, "H8": {"Vzz_1e21_V_per_m2": 2.86, "asymmetry": 0.07, "isotope": "2H", "quadrupole_coupling_size_MHz": 0.198, "highest_NQR_line_MHz": 0.152}, "H9": {"Vzz_1e21_V_per_m2": 2.83, "asymmetry": 0.06, "isotope": "2H", "quadrupole_coupling_size_MHz": 0.196, "highest_NQR_line_MHz": 0.15}, "H10": {"Vzz_1e21_V_per_m2": 2.78, "asymmetry": 0.04, "isotope": "2H", "quadrupole_coupling_size_MHz": 0.192, "highest_NQR_line_MHz": 0.146}, "H11": {"Vzz_1e21_V_per_m2": 2.97, "asymmetry": 0.06, "isotope": "2H", "quadrupole_coupling_size_MHz": 0.205, "highest_NQR_line_MHz": 0.157}, "Cl": {"Vzz_1e21_V_per_m2": 8.97, "asymmetry": 0.22, "Vzz_axis": "towards a neighbouring Ag", "isotope": "35Cl", "quadrupole_coupling_size_MHz": 17.7, "highest_NQR_line_MHz": 8.93}}}, "structure": {"cell": {"a": 7.319, "b": 8.739, "c": 9.908, "alpha": 80.03, "beta": 72.56, "gamma": 86.67}, "sites": [["Ag", "2i", 0.1154, 0.1346, 0.099], ["C", "2i", 0.0057, 0.7478, 0.4772], ["C", "2i", 0.0985, 0.2063, 0.2911], ["C", "2i", 0.1412, 0.7612, 0.3398], ["C", "2i", 0.1733, 0.3163, 0.4627], ["C", "2i", 0.2173, 0.8899, 0.5588], ["C", "2i", 0.2385, 0.6157, 0.9737], ["C", "2i", 0.2872, 0.3937, 0.5319], ["C", "2i", 0.3076, 0.8382, 0.3145], ["C", "2i", 0.3354, 0.7539, 0.9533], ["C", "2i", 0.3449, 0.9031, 0.4263], ["C", "2i", 0.3241, 0.5038, 0.8905], ["C", "2i", 0.4151, 0.323, 0.2219], ["C", "2i", 0.4981, 0.4657, 0.2098], ["N", "2i", 0.0471, 0.8134, 0.5848], ["N", "2i", 0.2319, 0.2853, 0.3229], ["N", "2i", 0.5059, 0.7853, 0.8568], ["H", "2i", 0.1066, 0.7126, 0.2573], ["H", "2i", 0.0996, 0.5969, 0.0533], ["H", "2i", 0.231, 0.3603, 0.6478], ["H", "2i", 0.2722, 0.8453, 0.0146], ["H", "2i", 0.2326, 0.9371, 0.6491], ["H", "2i", 0.2825, 0.5204, 0.5054], ["H", "2i", 0.2566, 0.3926, 0.9036], ["H", "2i", 0.4251, 0.5519, 0.2735], ["H", "2i", 0.4145, 0.8529, 0.2104], ["H", "2i", 0.4371, 0.3569, 0.5006], ["H", "2i", 0.4776, 0.9643, 0.4034], ["Cl", "2i", 0.1717, 0.1176, 0.8517]], "relaxed_in": "r²SCAN+rVV10", "starting_structure": "a measured one from the Crystallography Open Database"}, "ground_state": {"method": "r²SCAN+rVV10", "program": "dft", "energy_above_hull_meV_per_atom": 255, "magnetic_order": "none"}, "notes_on_the_results": {"notes": ["By Löwdin's projections, Cl's p orbital along the axis of Vzz holds 1.80 electrons, and the two across it 1.93 each on average. These counts move charge from anions to cations, so they compare only between sites with like neighbours, and to about 0.03 electron. In our tests an imbalance of under 0.2 electron followed the gradient poorly.", "Where the asymmetry is near 1, Vzz's sign and axis say little.", "The remaining notes are on the crystal's structure and ground state.", "The crystal's relaxation moved far from the starting structure.", "Its volume ends 6% smaller than in the measured structure from which it began. The calculation leaves out thermal and zero-point expansion."]}, "run_times": {"this_property": ["r²SCAN+rVV10 single point with electric field gradients (58 atoms, 75 k-points): 26 s on 16 vCPUs (AMD EPYC).", "r²SCAN+rVV10 single point (58 atoms, 75 k-points): 25 s on 16 vCPUs (AMD EPYC).", "Together these used 14 vCPU-minutes."]}}